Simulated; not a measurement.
{"formula": "Zn", "space_group": "P6_3/mmc", "property": "relaxed structure and ground state", "method": {"name": "BLYP", "program": "dft", "in_general": "The crystal is relaxed with density functional theory in a plane-wave PAW code, using BLYP, a GGA functional, with spin. DFT starts from a learned potential's guess (PET-MAD or PET-OMat) where that lies near the starting structure, and from the starting structure too where the guess goes far. A few collinear magnetic orders are tried wherever a moment survives, and the relaxation keeps the starting symmetry unless such an order lowers it. All this is at 0 K, for perfectly ordered crystals, without zero-point energy, spin–orbit coupling, a Hubbard U or long-range dispersion forces."}, "values": {"volume_Å3_per_atom": 18.06, "density_g_per_cm3": 6.01, "formation_energy_eV_per_atom": 0.0, "band_gap_eV": 0.0, "magnetic_order": "none"}, "structure": {"cell": {"a": 2.636, "c": 5.999}, "sites": [["Zn", "2c", "1/3", "2/3", 0.25]], "relaxed_in": "BLYP", "starting_structure": "a measured one from the Crystallography Open Database", "before_relaxation": {"space_group": "P6_3/mmc", "cell": {"a": 2.665, "c": 4.947}, "sites": [["Zn", "2c", "1/3", "2/3", 0.25]]}}, "measured": ["Measured at an unlisted temperature: a = 2.665 Å and c = 4.947 Å (Wyckoff, Crystal Structures, volume 1, 1963; COD 9008522). The relaxed volume is 18.6% larger."], "notes_on_the_results": {"notes": ["Relaxed Zn: space group P6_3/mmc, 2 atoms in the primitive cell, 18.06 Å³ per atom, 6.01 g/cm³", "Neighbours: Zn has 6 Zn at 2.64 Å.", "The strongest bonds, judged by their lengths, form layers, and the shortest contact between those is Zn–Zn at 3.36 Å.", "DFT ends in this structure both from the starting structure and from a learned potential's guess.", "Formation energy: 0.000 eV per atom, from hcp Zn (space group P6_3/mmc).", "Magnetism: no moments. No lower state came from starting with parallel spins.", "Band gap (BLYP): none, so it is a metal. The density of states at the Fermi level, averaged over about 0.1 eV, is 0.26 per eV per atom."]}, "run_times": {"this_calculation": ["BLYP single point, 4 runs (2 atoms): from 1 s (405 k-points, spin-polarised) to 3 s (1,792 k-points, spin-polarised, light settings) on 4 vCPUs (AMD EPYC), summing to 6 s.", "BLYP relaxation, 5 runs (2 atoms): from 3 s (1,176 k-points, 4 steps) to 12 s (6,875 k-points, 6 steps) on 4 vCPUs (AMD EPYC), summing to 35 s.", "BLYP single point with band energies (2 atoms, 1,575 k-points, bands at 414 k-points): 3 s on 4 vCPUs (AMD EPYC).", "Together these used 2.9 vCPU-minutes."]}}